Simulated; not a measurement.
{"formula": "TlCe2CuS4", "space_group": "Cmcm", "property": "effective masses", "method": {"name": "r²SCAN without spin–orbit coupling or phonons, as the bare bands' conductivity masses, averaged over each edge's carriers at 300 K", "program": "The DFT code and BoltzTraP2 26.3.1", "known_error": "We have no test on magnets or on bands as narrow as its holes', whose masses depend strongly on the functional, and whose real carriers often hop as small polarons."}, "notes": ["A carrier's mass is the harmonic mean over directions.", "The distance to the next band is the least at one k-point, among the states within 0.1 eV of the edge.", "The masses are averaged over magnetic domains.", "Spin–orbit coupling on its heavy atoms can change the masses markedly.", "The moments are held in their order, which a real crystal may have lost at 300 K. Another order, even of nearly the same energy, can halve or double a heavy mass.", "Values are capped at 50 mₑ. A heavier mass is only rough, and the interpolation's noise can make it far too light.", "The remaining notes are on the crystal's structure and ground state.", "r²SCAN leaves the 4f electron of trivalent Ce at the Fermi level, which can make an insulator a metal. A partly filled 4f shell has several states in r²SCAN, and a calculation can end in one that is up to 0.1 eV per atom above the lowest.", "Beside the open 4f shell of trivalent Ce, Eu or Yb, the gap in r²SCAN usually opens at the 4f levels, and was 4 to 8 times too narrow in our tests on five oxides.", "r²SCAN can choose the wrong magnetic order, or give one to a crystal that really has none."], "caution": "Some of these results are doubtful; see the notes after them.", "structure": {"cell": {"a": 4.108, "b": 14.073, "c": 14.039}, "sites": [["Tl", "4c", 0, 0.1039, 0.25], ["Ce", "8f", 0, 0.3657, 0.0607], ["Cu", "4c", 0, 0.8342, 0.25], ["S", "4a", 0, 0, 0], ["S", "4c", 0, 0.4245, 0.25], ["S", "8f", 0, 0.2612, 0.615]], "relaxed_in": "r²SCAN", "starting_structure": "a calculated one from the Alexandria database"}, "values": {"electron_mass_mₑ": 1.3, "electron_masses_by_direction_mₑ": {"along a": 0.64, "along b": 1.3, "along c": "over 50"}, "electron_density_of_states_mass_mₑ": 2.3, "effective_density_of_conduction_states_at_300_K_per_cm3": 8.9e+19, "distance_to_the_next_conduction_band_of_its_spin_eV": 0.0, "hole_mass_mₑ": "over 50", "hole_masses_by_direction_mₑ": {"along b": 34, "along a": "over 50", "along c": "over 50"}, "hole_density_of_states_mass_mₑ": 25, "effective_density_of_valence_states_at_300_K_per_cm3": 3.2e+21, "distance_to_the_next_valence_band_of_its_spin_eV": 0.0}, "ground_state": {"method": "r²SCAN", "program": "dft", "energy_above_hull_meV_per_atom": 1, "magnetic_order": "antiferromagnetic", "kind_of_order_is_decided_in_this_method": false}, "notes_on_the_results": {"notes": ["Electrons: 0.64 mₑ along a, 1.29 along b and 76 along c, with a harmonic mean of 1.28. Their density-of-states mass, with all bands and valleys, is 2.32 mₑ. At the edge's own wavevector, the next band of its spin lies 0.01 eV higher. Among the states within 0.1 eV of the edge, that vertical distance falls to zero.", "Holes: 33.8 mₑ along b, 190 along a and 520 along c, with a harmonic mean of 82. Their density-of-states mass, with all bands and valleys, is 25.4 mₑ. At the edge's own wavevector, the next band of its spin lies 0.02 eV lower. Among the states within 0.1 eV of the edge, that vertical distance falls to zero.", "The gap of these bands, 0.40 eV, is well under HSE06's, 1.86, so their edges may be other states than the real ones, or have other shapes.", "The conduction band may be cerium's 4f, which r²SCAN misplaces.", "The magnetic cell is twice as large as the crystal's primitive cell. That folds the bands, so the next band can be the same one, brought from another wavevector.", "The remaining notes are on the crystal's structure and ground state.", "The magnetic order is undecided, since the lowest states are too close to rank with confidence.", "The gap depends on the order: in r²SCAN and on the same k-points, another state, with a net moment of 2.0 μB per formula unit, has a gap that is 0.13 eV narrower.", "The ground state's band edges weren't searched for again with spin–orbit coupling, so its gap with that may be too wide."]}, "run_times": {"this_property": ["r²SCAN single point with band energies, 6 runs (32 atoms, 48 k-points, spin-polarised): from 98 s (bands at 32 k-points) to 8.3 min (bands at 320 k-points) on 16 vCPUs (Intel Xeon), summing to 29 min.", "BoltzTraP2, band interpolation and Boltzmann transport (32 atoms, 12 bands, 367 irreducible k-points): 6 s on 4 vCPUs (AMD EPYC).", "Together these used 7.6 vCPU-hours."]}}